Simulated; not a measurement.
{"formula": "NiPtO2", "space_group": "R-3m", "property": "magnetic ground state among collinear orders", "method": {"name": "r²SCAN+U (U = 2.4 eV on Ni)", "program": "dft", "known_error": "On oxides and halides with a U in our tests, it told rightly whether a magnet has a net moment or is an antiferromagnet in 158 of 184, missed measured ordered moments by 0.3 μB on average, and gave an order to 10 of 11 that really have none. Its competing phases and elements may have used any of our builds. Put on one zero, their energies agreed within 0.13 meV per atom in nine of ten, but about one magnetic run in fifty ended in another state."}, "notes": ["The moments are spins alone, and a site's is that within a sphere whose radius is about 0.4 of its atom's shortest bond.", "The values with spin–orbit coupling rest on a further run, with no atom moved and the spins started along c. All the others leave it out.", "The polarisation is averaged over about 0.1 eV.", "Moments that are too large can reverse the polarisation's sign, as they do in iron."], "caution": "Some of these results are doubtful; see the notes after them.", "structure": {"cell": {"a": 2.886, "c": 18.018}, "sites": [["Ni", "3a", 0, 0, 0], ["Pt", "3b", 0, 0, 0.5], ["O", "6c", 0, 0, 0.3918]], "relaxed_in": "r²SCAN+U (U = 2.4 eV on Ni)", "starting_structure": "a calculated one from the Materials Project"}, "values": {"magnetic_order": "ferromagnetic", "kind_of_order_is_decided_in_this_method": true, "net_moment_μB_per_formula_unit": 1.03, "magnetisation_T": 0.28, "site_moments_μB": {"Ni": 1.39, "Pt": -0.19, "O": -0.07}, "spin_polarisation_at_fermi_level_percent": 79, "with_spin_orbit": {"sizes_of_spin_moments_μB": {"Ni": 1.4, "Pt": 0.2}, "net_spin_moment_μB_per_formula_unit": 1.04}, "without_it_on_the_same_k_points": {"sizes_of_spin_moments_μB": {"Ni": 1.39, "Pt": 0.2}, "net_spin_moment_μB_per_formula_unit": 1.02}, "list_of_orders": [{"order": "parallel spins", "energy_meV_per_magnetic_atom": 0}, {"order": "spins opposed in none of the Ni–Ni pairs at 2.88 Å and all at 6.24 Å", "energy_meV_per_magnetic_atom": 61}, {"order": "spins opposed in 1/3 of the Ni–Ni pairs at 2.88 Å and 2/3 at 6.24 Å", "energy_meV_per_magnetic_atom": 83}, {"order": "spins opposed in half of the Ni–Ni pairs at 2.88 Å and 1/3 at 6.24 Å", "energy_meV_per_magnetic_atom": 89}]}, "ground_state": {"method": "r²SCAN+U", "program": "dft", "energy_above_hull_meV_per_atom": 2}, "notes_on_the_results": {"notes": ["By their coarse meshes of k-points, the list's energies can be several meV off.", "This is the lowest state found from 12 collinear starts. The list's distances and energies, per Ni, are from rougher runs with fewer k-points, on the structure relaxed from parallel spins. With the two compared states relaxed and with the full k-points, the best other state lies 57 meV per Ni higher. The list leaves out further states, from +108 up.", "The electrons with a U may settle in several states, and this is the lowest that a search found in this cell.", "The crystal comes out as a metal with its U, which suits insulators: a U favours moments, and an order of charges or orbitals that would open a gap can be missed."]}}